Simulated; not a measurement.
{"formula": "Rb2KAs2Cl9", "space_group": "P321", "property": "refractive index and optical absorption", "method": {"name": "r²SCAN+rVV10 by independent particles, moved to HSE06's gap, without excitons, local fields, phonons or spin–orbit coupling", "program": "dft", "known_error": "In our tests on 54 crystals with direct gaps over 1.2 eV, it missed the refractive index measured below the gap by 3% on average, while Abbe numbers were about a quarter too high, and absorption near the edge was often only half the measured."}, "notes": ["The onsets share the error of HSE06's gap. In our tests on 150 semiconductors to which it gave 1 to 4 eV, HSE06 missed the measured gap by 0.3 eV on average, and was up to about 1 eV too narrow in ionic ones.", "The remaining notes are on the crystal's structure and ground state.", "The gap of a halide in r²SCAN+rVV10 is typically 25 to 35% too narrow, by our tests."], "structure": {"cell": {"a": 7.115, "c": 8.755}, "sites": [["Rb", "2d", "1/3", "2/3", 0.323], ["K", "1a", 0, 0, 0], ["As", "2d", "1/3", "2/3", 0.8094], ["Cl", "3e", 0.4675, 0, 0], ["Cl", "6g", 0.1619, 0.8147, 0.6657]], "relaxed_in": "r²SCAN+rVV10", "starting_structure": "a calculated one, made by putting other elements into a structure from the Materials Project or the Crystallography Open Database and relaxing it with the learned potential PET-OMat"}, "values": {"refractive_index_at_long_wavelengths": 2.03, "electronic_permittivity": 4.14, "refractive_index_at_589_nm": 2.16, "refractive_index_at_589_nm_by_polarisation": {"across c": 2.15, "along c": 2.16}, "birefringence_at_long_wavelengths": 0.005, "birefringence_at_589_nm": 0.007, "abbe_number": 10, "onset_of_direct_absorption_at_1_per_μm_eV": 3.15, "onset_above_band_gap_eV": 0.03, "onset_of_direct_absorption_at_10_per_μm_eV": 3.45, "direct_absorption_at_589_nm_per_μm": 0, "efficiency_of_an_ideal_solar_cell_0.5_μm_thick_by_direct_absorption_percent": 3.0}, "ground_state": {"method": "r²SCAN+rVV10", "program": "dft", "energy_above_hull_meV_per_atom": 1, "magnetic_order": "none"}, "notes_on_the_results": {"notes": ["Every transition is moved up by 0.55 eV, which makes the least direct gap 3.12 eV, as in HSE06. That is also its band gap.", "The transition across r²SCAN+rVV10's least direct gap, at Γ, is allowed: its Kane energy 2|p|²/m is 2.19 eV, as a mean over polarisations (0.00 across c and 6.6 along c).", "Some polarisation reaches 1 per μm at 3.12 eV, and at 3.39 eV all of them do, a spread of 0.27 eV. By axis, it is first reached at 3.39 eV across c and 3.12 eV along c.", "Up to 10 eV, the mean ε₂, smoothed by 0.1 eV, has peaks of 5.6 at 3.9 eV, 3.5 at 5.0 eV, 4.4 at 6.1 eV and 1.4 at 7.9 eV.", "Sunlight (AM1.5G) offers 1.3 mA/cm² above the band gap of 3.12 eV, of which a film 500 nm thick on a mirror, with no reflection at its front, absorbs 1.2. With only the radiative loss of a perfect absorber with that gap, a film's efficiency would be 3.0%."]}, "run_times": {"this_property": ["HSE06 single point with band energies (14 atoms, 36 k-points, bands at 3 k-points): 44 s on 16 vCPUs (AMD EPYC).", "r²SCAN+rVV10 single point with independent-particle optics (14 atoms, 4×4×4 k-mesh, 129 bands, k·p interpolation between the k-points): 66 s on 4 vCPUs (AMD EPYC).", "r²SCAN+rVV10 single point with independent-particle optics (14 atoms, 4×4×4 k-mesh, 1 k-point for the optics, 30 empty bands): 32 s on 4 vCPUs (AMD EPYC).", "Together these used 18 vCPU-minutes."]}}